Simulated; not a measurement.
{"formula": "CaSn2Cl6", "space_group": "P2_1/c", "property": "orbital make-up of the electronic states", "method": {"name": "r²SCAN+rVV10, with Löwdin's projections of the states", "program": "our DFT code", "known_error": "In our tests on 61 crystals, our DFT code and VASP agreed within 0.05 eV on a centre and 1 point on a share nine times in ten, but another choice of orbitals often changes a share by 10 to 60% of itself, and typically moves a centre by 0.1 eV, or by 0.3 for an early metal's d and 0.7 for a metal's p."}, "notes": ["Our DFT code projects the states on free atoms' orbitals, made orthogonal by Löwdin's method, and our own script averages over energy, so counts and shares are approximate.", "A shell's centre is the mean energy of the middle 80% of its filled states, over all its element's atoms, and its marks are the means around their 10% and 90% points. Its count includes its share of the bonds, so a formally empty shell has one too.", "Energies are from the valence-band top, and states are counted down to −17 eV. A shell may have gaps between its marks, so its centre is a mean and needn't be a level. Weight in a distant band can pull a mark far out, and the centre too.", "The shares of the highest filled and the lowest empty state are means over any states that are degenerate with them. Those within 0.3 eV can differ, since a flatter band nearby can outweigh that state.", "The rest of the states lies in shells that aren't named, such as most elements' outer s, or in no orbital, as between the atoms. Most metals' empty p shells aren't projected on, so their neighbours' counts and shares take in part of that weight.", "The empty d shell of Ca is projected on for the shares, and not for the counts.", "The d shell of Ca is wide enough to take in part of the neighbours' states, so its weight in the filled states can be too high.", "These states are calculated without spin–orbit coupling, which would split Sn 5p.", "The remaining notes are on the crystal's structure and ground state.", "The gap of a halide in r²SCAN+rVV10 is typically 25 to 35% too narrow, by our tests."], "caution": "The crystal's structure or ground state is in some doubt; see the notes after the results.", "structure": {"cell": {"a": 7.342, "b": 5.192, "c": 14.561, "beta": 119.32}, "sites": [["Ca", "2a", 0, 0, 0], ["Sn", "4e", 0.3271, -0.0781, 0.8307], ["Cl", "4e", 0.0941, 0.2624, 0.8646], ["Cl", "4e", 0.28, 0.2472, 0.1813], ["Cl", "4e", 0.3679, 0.7382, 0.544]], "relaxed_in": "r²SCAN+rVV10", "starting_structure": "a calculated one from the Alexandria database"}, "values": {"filled_shells": {"Sn 5s": {"electrons_per_atom": 1.9, "centre_eV": -4.2, "lower_mark_eV": -7.3, "upper_mark_eV": -0.3}, "Sn 5p": {"electrons_per_atom": 1.3, "centre_eV": null, "lower_mark_eV": null, "upper_mark_eV": -1.1}, "Cl 3p": {"electrons_per_atom": 5.5, "centre_eV": -2.29, "lower_mark_eV": -4.0, "upper_mark_eV": -1.0}}, "shares_within_0.3_eV_of_the_valence_band_top_percent": {"Cl 3p": 62, "Sn 5s": 29, "Sn 5p": 7, "Ca 3d": 1, "the rest": 1}, "shares_within_0.3_eV_of_the_conduction_band_bottom_percent": {"Sn 5p": 69, "Ca 3d": 9, "Cl 3p": 8, "the rest": 13}, "shares_of_the_highest_filled_state_percent": {"Cl 3p": 66, "Sn 5s": 28, "Sn 5p": 5, "Ca 3d": 1, "the rest": 1}, "shares_of_the_lowest_empty_state_percent": {"Sn 5p": 69, "Ca 3d": 11, "Cl 3p": 7, "the rest": 13}}, "ground_state": {"method": "r²SCAN+rVV10", "program": "our DFT code", "energy_above_hull_meV_per_atom": 22, "magnetic_order": "none"}, "notes_on_the_results": {"notes": ["Part of Sn 5p lies far down, among the s bands, which pull its lower mark down to −14.6 eV, and can pull its centre too, which comes out at −4.56 eV, so neither is given as a value.", "The remaining notes are on the crystal's structure and ground state.", "The crystal's relaxation moved far from the starting structure."]}, "run_times": {"this_property": ["Our DFT code, r²SCAN+rVV10 single point with density of states, 2 runs (18 atoms, 60 k-points, 440-point k-mesh for the density of states): 56 to 68 s each on 16 vCPUs (Intel Xeon).", "Of these, the runs added for the analysis of the shells (methods run: r²SCAN+rVV10) used 18 vCPU-minutes.", "Of these, the runs added for the analysis of the band edges (methods run: r²SCAN+rVV10) used 15 vCPU-minutes.", "A calculation may also rest on runs that weren't added for it."]}}